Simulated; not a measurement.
{"formula": "Cs4WF10", "space_group": "I4", "property": "refractive index and optical absorption", "method": {"name": "r²SCAN by independent particles, moved to HSE06's gap, without excitons, local fields, phonons or spin–orbit coupling", "program": "dft", "known_error": "In our tests on 54 crystals with direct gaps over 1.2 eV, it missed the refractive index measured below the gap by 3% on average, while Abbe numbers were about a quarter too high, and absorption near the edge was often only half the measured."}, "notes": ["If p, d or f levels of W form a band edge, spin–orbit coupling mixes them, which can brighten a weak or forbidden transition, though not one that parity forbids.", "The onsets share the error of HSE06's gap. We have no test on such crystals, and in our tests on other compounds of early transition metals HSE06 was usually wider than the measured gap, mostly an edge of absorption, by 0.4 to 1.0 eV.", "Coordinates of k are in the reciprocal axes of the conventional cell.", "The remaining notes are on the crystal's structure and ground state.", "The gap of a halide in r²SCAN is typically 25 to 35% too narrow, by our tests."], "caution": "Some of these results are doubtful; see the notes after them.", "values": {"refractive_index_at_long_wavelengths": 1.5, "electronic_permittivity": 2.24, "refractive_index_at_589_nm": 1.51, "refractive_index_at_589_nm_by_polarisation": {"across c": 1.51, "along c": 1.5}, "birefringence_at_long_wavelengths": 0.014, "birefringence_at_589_nm": 0.015, "abbe_number": 59, "onset_of_direct_absorption_at_1_per_μm_eV": 3.91, "onset_above_band_gap_eV": 0.06, "onset_of_direct_absorption_at_10_per_μm_eV": 6.46, "direct_absorption_at_589_nm_per_μm": 0, "efficiency_of_an_ideal_solar_cell_0.5_μm_thick_by_direct_absorption_percent": 0.1}, "structure": {"cell": {"a": 10.073, "c": 6.849}, "sites": [["Cs", "8c", 0.1223, 0.3213, 0], ["W", "2a", 0, 0, 0.4252], ["F", "4b", 0, 0.5, 0.2489], ["F", "8c", 0.0666, 0.8524, 0.2684], ["F", "8c", 0.0578, 0.1522, 0.5767]], "relaxed_in": "r²SCAN", "starting_structure": "a guess, made by putting other elements into another crystal's structure, and relaxing or resizing it with learned potentials"}, "ground_state": {"method": "r²SCAN", "program": "dft", "energy_above_hull_meV_per_atom": 0, "magnetic_order": "none"}, "notes_on_the_results": {"notes": ["Every transition is moved up by 1.36 eV, which makes the least direct gap 3.87 eV, as in HSE06. That is also its band gap, to within 0.02 eV.", "The transition across r²SCAN's least direct gap, at the zone-boundary point k = (1, 0, 0), is forbidden or nearly so: its Kane energy 2|p|²/m is under 0.01 eV. No transition at that point up to 3.0 eV higher has a mean Kane energy of 1 eV.", "Up to 11 eV, the mean ε₂, smoothed by 0.1 eV, has 6 peaks, of which the lowest in energy and the most prominent are 0.75 at 6.5 eV, 1.7 at 7.1 eV, 2.6 at 9.6 eV and 2.2 at 10.8 eV.", "Spin–orbit coupling, which is left out, narrows the least direct gap by 0.05 eV, and may move the onsets by as much.", "The remaining notes are on the crystal's structure and ground state.", "The crystal's relaxation moved far from the starting structure."]}, "run_times": {"this_property": ["HSE06 single point with band energies (15 atoms, 45 k-points, bands at 4 k-points): 53 s on 16 vCPUs (Intel Xeon).", "r²SCAN single point with independent-particle optics (15 atoms, 45 k-points, 130 bands, k·p interpolation between the k-points): 73 s on 4 vCPUs (Intel Xeon).", "r²SCAN single point with independent-particle optics (15 atoms, 45 k-points, 1 k-point for the optics, 35 empty bands): 34 s on 4 vCPUs (Intel Xeon).", "Together these used 21 vCPU-minutes."]}}